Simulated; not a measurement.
{"formula": "Zr2MnNi2", "space_group": "Immm", "property": "relaxed structure and formation energy", "method": {"name": "r²SCAN", "program": "dft", "known_error": "On magnetic metals in our tests, it missed measured formation enthalpies by 0.08 eV per atom and volumes by 2% on average. Its competing phases and elements may have used any of our builds. Put on one zero, their energies agreed within 0.13 meV per atom in nine of ten, but about one magnetic run in fifty ended in another state."}, "notes": ["A learned potential took the relaxation's first steps, and DFT finished it. No distortion of lower symmetry was looked for, except any that an order of spins or orbitals brings, so the crystal may be unstable against one.", "The hull is built from a list of measured and predicted phases of these elements, in the same method. Most of those were relaxed by a learned potential and then loosely by DFT, which in a few left the potential's cell as it was.", "In our tests the cohesive energies of 22 transition metals missed by 0.4 eV per atom on average, and a compound carries its elements' errors in proportion.", "The states at the Fermi level are averaged over about 0.1 eV.", "Our list of phases has no other structure of this formula, so none was compared.", "r²SCAN can give a metal moments that are too large, or that the real one lacks, and can choose the wrong order."], "values": {"formation_energy_eV_per_atom": -0.345, "energy_above_hull_meV_per_atom": 32, "cohesive_energy_eV_per_atom": 5.13, "band_gap_eV": 0.0, "states_at_fermi_level_per_eV_per_atom": 0.87, "unenhanced_sommerfeld_coefficient_mJ_per_K2_per_mol_of_atoms": 2.04, "density_g_per_cm3": 7.3, "volume_Å3_per_atom": 16.14, "magnetic_order": "antiferromagnetic", "kind_of_order_is_decided_in_this_method": true, "net_moment_μB_per_formula_unit": 0.0, "dimensions_of_bonding": 3, "is_polar": false, "nearest_neighbours_Å": {"Ni–Ni": 2.41, "Mn–Ni": 2.45, "Zr–Ni": 2.67}, "neighbours": {"Zr": "6 Ni (2 at 2.67 and 4 at 2.83 Å), 4 Mn (2 at 3.02 and 2 at 3.06 Å) and 5 Zr (1 at 3.15 and 4 at 3.35 Å)", "Mn": "4 Ni at 2.45 Å and 8 Zr (4 at 3.02 and 4 at 3.06 Å) [distorted icosahedron]", "Ni": "2 Ni at 2.41 and 2.75 Å, 2 Mn at 2.45 Å and 6 Zr (2 at 2.67 and 4 at 2.83 Å)"}, "lowest_mixture_of_other_formulas": [{"formula": "ZrNi", "space_group": "Cmcm", "share_of_atoms": 0.667, "formation_energy_eV_per_atom": -0.456, "structure_is_from": "the Materials Project"}, {"formula": "ZrMn2", "space_group": "P6_3/mmc", "share_of_atoms": 0.2, "formation_energy_eV_per_atom": -0.171, "structure_is_from": "the Materials Project"}, {"formula": "MnNi", "space_group": "Pm-3m", "share_of_atoms": 0.133, "formation_energy_eV_per_atom": -0.292, "structure_is_from": "the Materials Project"}], "energy_above_that_mixture_meV_per_atom": 32}, "structure": {"cell": {"a": 4.049, "b": 5.155, "c": 7.732}, "sites": [["Zr", "4i", 0, 0, 0.2962], ["Mn", "2b", 0, 0.5, 0.5], ["Ni", "4g", 0, 0.2664, 0]], "relaxed_in": "r²SCAN", "before_relaxation": {"source": "a calculated one from the Alexandria database", "space_group": "Immm", "cell": {"a": 4.004, "b": 5.076, "c": 7.951}, "sites": [["Zr", "4i", 0, 0, 0.2983], ["Mn", "2b", 0, 0.5, 0.5], ["Ni", "4g", 0, 0.265, 0]]}}, "notes_on_the_results": {"notes": ["The formation energy is relative to ω-Zr (lower in r²SCAN than its usual form), antiferromagnetic δ-Mn (lower in r²SCAN than its usual form) and ferromagnetic fcc Ni."]}, "run_times": {"relaxation_and_ground_state": ["The learned potential PET-OMat, first guess at the structure, which DFT may not use (5 atoms): 8 s on 4 vCPUs (Intel Xeon).", "r²SCAN single point (5 atoms, 128 k-points, spin-polarised): 26 s on 4 vCPUs (Intel Xeon).", "r²SCAN relaxation, 3 runs (spin-polarised): from 14 s (10 atoms, 240 k-points, 5 steps) to 23 s (10 atoms, 560 k-points, 5 steps) on 16 vCPUs, summing to 55 s.", "r²SCAN single point, 4 runs (spin-polarised): from 20 s (5 atoms, 576 k-points, light settings) to 45 s (5 atoms, 1,152 k-points) on 4 vCPUs (Intel Xeon), summing to 2.0 min.", "r²SCAN single point, 4 runs (10 atoms, spin-polarised): from 9 s to 25 s (both of those: 288 k-points, light settings) on 16 vCPUs, summing to 61 s.", "r²SCAN single point with band energies (10 atoms, 560 k-points, bands at 240 k-points, spin-polarised): 44 s on 16 vCPUs (Intel Xeon).", "Together these used 53 vCPU-minutes."]}}